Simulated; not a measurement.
{"formula": "Ni2IrTe4", "space_group": "C2/m", "property": "optical response and colour of a metal", "method": {"name": "r²SCAN", "program": "dft", "known_error": "In our tests on 21 metals, its reflectance near 633 nm missed the measured one by 4 percentage points in the median, but by 19 to 28 in copper, TiN and AuAl₂, and in an earlier test by 38 in VN."}, "notes": ["The spectrum is that of independent particles, without local fields or spin–orbit coupling. The free electrons' damping isn't calculated, but taken as 0.1 eV. The transitions between bands are smeared by 0.1 eV, and their lifetimes, which would smooth peaks and dips, are left out.", "A reflectance is a flat surface's at normal incidence, and the colour is that of its mirror reflection in daylight. They and ε are means over polarisations. The film is free-standing and has that mean ε, and the sunlight is AM1.5G. The sphere is far smaller than the wavelength, and a value for a range is a mean over photon energy.", "The lowest plasmon is taken as the first energy at which ε₁ rises through zero with an ε₂ under 2, or under 5 if that zero is sharp. The strongest peak of energy loss can lie far higher. Over 8 eV ε₁ often grazes zero, so the plasmon can be many eV wide, and another zero could have counted. Its energy hasn't been tested against measurement."], "values": {"unscreened_plasma_energy_of_free_electrons_eV": 3.62, "least_unscreened_plasma_energy_over_polarisations_eV": 3.0, "polarisation_of_plasmon_and_onset": "in the direction in which the crystal conducts best", "lowest_plasmon_eV": 19.15, "interband_onset_eV": null, "reflectance_percent": {"450 nm": 49, "550 nm": 53, "633 nm": 56, "650 nm": 57}, "permittivity_at_633_nm": {"ε1": -4.0, "ε2": 16}, "interband_ε2": {"0.5 eV": 85, "0.75 eV": 58, "1 eV": 40, "1.25 eV": 29, "1.5 eV": 23, "2 eV": 16, "3 eV": 11, "5 eV": 7.6}, "plasmonic_quality_−ε1/ε2_at_633_nm": 0.24, "colour_CIELAB": {"L*": 78, "a*": 1, "b*": 5, "C*": 5}, "sunlight_absorbed_by_an_opaque_piece_percent": 40, "daylight_through_a_10_nm_film_percent": 29, "width_of_hyperbolic_range_eV": 0.0, "absorption_of_a_small_sphere_in_water_um2_per_um3": {"400 to 700 nm": 19, "700 to 1350 nm": 5.2}, "mean_interband_ε2_from_800_to_2500_nm": 44}, "structure": {"cell": {"a": 12.595, "b": 4.033, "c": 6.672, "beta": 119.5}, "sites": [["Ni", "4i", 0.2623, 0, 0.285], ["Ir", "2a", 0, 0, 0], ["Te", "4i", 0.1224, 0, 0.467], ["Te", "4i", 0.3652, 0, 0.0224]], "relaxed_in": "r²SCAN", "starting_structure": "a calculated one from the Alexandria database"}, "ground_state": {"method": "r²SCAN", "program": "dft", "energy_above_hull_meV_per_atom": 84, "magnetic_order": "none"}, "notes_on_the_results": {"notes": ["The free electrons' plasma energy is 3.62 eV (3.9 at 17° from a, 3.9 along b and 3.0 at 47° from c). The plasmon is given for light polarised in the direction in which the crystal conducts best. That polarisation's ε₁ first rises through zero at 2.95 eV, but with an ε₂ of 9.9 that is too damped to count as a plasmon. The lowest zero that is sharp, or has little loss, is the plasmon at 19.15 eV.", "For light polarised in the direction in which the crystal conducts best, the ε₂ of the transitions between bands is already over 1 at 0.3 eV, the lowest energy that is looked at, so no onset is given. A clear window, in which it stays under 1 just above the plasmon, is looked for only where the plasmon lies under 5 eV.", "At 633 nm, by axis, ε is −9.9 + 16i at 4° from a, −3.9 + 17i along b and 1.9 + 16i nearly perpendicular to the ab plane. Depending on the polarisation, the reflectance runs from 49 to 64%, a contrast of 16 points by the unrounded values.", "The absorption of a small sphere of it in water has no strong, clear peak between 0.5 and 5 eV, but rises to 60 μm² per μm³ by 5 eV. The sphere's plasmon needs ε₁ near −3.5 and a small ε₂.", "From 3.97 eV to 5.38 eV, ε₁ is negative for one polarisation and positive for another, and that is the widest of several such stretches. But to count as hyperbolic it has to be larger in size than ε₂ in both, and no such range is 0.05 eV wide. Within that stretch it comes nearest at 4.12 eV, where ε is −1.3 + 11i nearly perpendicular to the ab plane and 1.1 + 10i at 3° from a."]}, "run_times": {"this_property": ["r²SCAN single point with independent-particle optics (7 atoms, 480 k-points, 240-point k-mesh for the optics, 118 bands, k·p interpolation between the k-points): 1.9 min on 4 vCPUs (Intel Xeon)."]}}